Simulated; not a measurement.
{"material": "MoB on GaAs(110)", "family": "metallic compounds on III–V and II–VI semiconductors", "design": {"semiconductor": "GaAs", "face": "(110)", "contact": "MoB"}, "name": "MoB on GaAs(110)", "semiconductor": "GaAs", "semiconductor_face": "(110)", "contact": "MoB", "contact_structure": "relaxed from COD 9008953", "contact_space_group": "I4_1/amd", "spin": "none, so any magnetic order is left out", "terminating_element": null, "segregated_element": null, "method": "Periodic cells of alternating semiconductor and contact, each with two interfaces and its own orientation of the contact, which takes the strain. The learned potential PET-MAD chose each cell's endings and arrangement. Our DFT code then relaxed all but the semiconductor's middle in r²SCAN (PAW, 480 eV). A barrier joins r²SCAN's Fermi level to the bulk's HSE06 band edges through the electrostatic potential in that middle, with spin–orbit coupling in the valence edge. It and the interface energy are means of the cell's two interfaces. The interface energy is against the bulk semiconductor and the strained contact, whose strain energy is the learned potential's, at the chemical potentials given, which are in the middle of any range that is left free, and against the pure element for any added atoms. That with no reservoir has each cell at the potentials that favour it least, of those that the two crystals allow. A relaxation has settled once its forces are under 0.12 eV/Å and the next step promises under 0.03 eV, or once they are under 0.35 eV/Å and two steps have gained under 0.03 eV.", "check_against_measurements": {"summary": "This method failed its comparison with measurements on such contacts. Against 47 published barriers of cleanly laid contacts on III–V crystals, nearly all pure metals and two on an antimony-covered face, it was 0.30 eV off (root mean square), and 0.19 eV too low on average. The difference between two contacts on one crystal was 0.22 eV off, which is worse than the 0.17 eV of predicting none, though the difference between two semiconductors under one metal did beat that. These compounds, the ordered alloys and interface energies are unchecked. So these values are this method's, and aren't known to be a real contact's.", "properties": {}}, "notes": ["arsenic's chemical potential is against its layers as r²SCAN relaxed them, which lie much further apart than in grey arsenic", "every interface is clean and at 0 K; the search lets the outer 3 to 4 Å of each crystal mix, which for a reactive metal can take up most or all of the contact, as that may be only 11 Å thick", "the search is short and can miss the lowest arrangement, and the barriers have no image lowering or band bending", "the k-mesh is shifted to leave out the zone's centre, so states at a band's very edge aren't sampled; a negative barrier means that the Fermi level lies in the band, and its size is rough", "VASP supplied the band edges' small steps from the k-mesh to the true extrema, and the spin–orbit shift"], "electron_barrier_eV": 0.45, "hole_barrier_eV": 0.78, "hse06_band_gap_eV": 1.23, "interface_energy_J_per_m2": 1.87, "interface_energy_with_no_reservoir_J_per_m2": 1.93, "values_are": "means over the cells", "cells_without_a_result": 0, "barrier_standard_error_eV": 0.08, "barrier_standard_error_is": "from the 0.14 eV by which such a contact's cells usually scatter", "chemical_potentials_against_the_elements_eV": {"Ga": -0.45, "As": -0.45, "Mo": -0.53, "B": -0.53}, "cells": [{"contact_face": "(001)", "contact_strains_percent": [5.1, -0.9], "area_angstrom2": 90.9, "formula": "As52B90Ga54Mo90", "electron_barrier_eV": 0.46, "hole_barrier_eV": 0.77, "interface_energy_J_per_m2": 1.87, "k_mesh": [4, 4, 1], "largest_force_eV_per_angstrom": 0.054, "relaxation_settled": true, "thickest_mixed_layer_angstrom": 0.0, "contact_atoms": 180, "contact_atoms_over_3.6_angstrom_from_the_semiconductors": 139, "structure_from_the_learned_potential": {"lattice_angstrom": [[8.019, 5.671, 0.0], [-8.019, 5.671, 0.0], [-1.777, 3.143, 47.186]], "species": ["Mo", "Mo", "Mo", "Mo", "Mo", "Mo", "Mo", "Mo", "Mo", "B", "B", "B", "B", "B", "B", "B", "B", "B", "B", "B", "B", "B", "B", "B", "B", "B", "B", "Mo", "Mo", "Mo", "Mo", "Mo", "Mo", "Mo", "Mo", "Mo", "Ga", "Ga", "Ga", "As", "Ga", "As", "As", "Ga", "As", "As", "As", "As", "As", "Ga", "Ga", "Ga", "Ga", "Ga", "Ga", "Ga", "Ga", "As", "As", "As", "As", "Ga", "As", "Ga", "As", "Ga", "As", "Ga", "As", "Ga", "As", "Ga", "As", "Ga", "As", "Ga", "As", "Ga", "As", "Ga", "As", "Ga", "As", "Ga", "As", "Ga", "As", "Ga", "As", "Ga", "As", "Ga", "As", "Ga", "As", "Ga", "As", "Ga", "As", "Ga", "As", "Ga", "As", "Ga", "As", "Ga", "As", "Ga", "As", "Ga", "As", "Ga", "As", "Ga", "As", "Ga", "As", "As", "As", "As", "As", "Ga", "Ga", "Ga", "Ga", "Ga", "Ga", "Ga", "Ga", "As", "As", "As", "As", "As", "Ga", "As", "As", "Ga", "As", "Ga", "Ga", "Ga", "Mo", "Mo", "Mo", "Mo", "Mo", "Mo", "Mo", "Mo", "Mo", "B", "B", "B", "B", "B", "B", "B", "B", "B", "B", "B", "B", "B", "B", "B", "B", "B", "B", "Mo", "Mo", "Mo", "Mo", "Mo", "Mo", "Mo", "Mo", "Mo", "Mo", "Mo", "Mo", "Mo", "Mo", "Mo", "Mo", "Mo", "Mo", "B", "B", "B", "B", "B", "B", "B", "B", "B", "B", "B", "B", "B", "B", "B", "B", "B", "B", "Mo", "Mo", "Mo", "Mo", "Mo", "Mo", "Mo", "Mo", "Mo", "Mo", "Mo", "Mo", "Mo", "Mo", "Mo", "Mo", "Mo", "Mo", "B", "B", "B", "B", "B", "B", "B", "B", "B", "B", "B", "B", "B", "B", "B", "B", "B", "B", "Mo", "Mo", "Mo", "Mo", "Mo", "Mo", "Mo", "Mo", "Mo", "Mo", "Mo", "Mo", "Mo", "Mo", "Mo", "Mo", "Mo", "Mo", "B", "B", "B", "B", "B", "B", "B", "B", "B", "B", "B", "B", "B", "B", "B", "B", "B", "B", "Mo", "Mo", "Mo", "Mo", "Mo", "Mo", "Mo", "Mo", "Mo"], "cartesian_positions_angstrom": [[-4.165, 7.475, -16.461], [-1.495, 5.562, -16.459], [-5.961, 4.934, -16.463], [1.194, 3.692, -16.456], [5.64, 4.318, -16.446], [-3.258, 3.047, -16.441], [2.955, 6.21, -16.436], [-0.62, 1.163, -16.433], [0.311, 8.1, -16.42], [-3.71, 5.248, -15.766], [3.408, 3.998, -15.741], [5.181, 6.528, -15.744], [-1.049, 3.367, -15.741], [-1.928, 7.782, -15.736], [2.532, 8.4, -15.737], [0.75, 5.89, -15.734], [1.616, 1.487, -15.736], [-0.155, 10.305, -15.707], [-0.151, 4.634, -14.828], [4.3, 5.263, -14.82], [-4.601, 3.99, -14.82], [-2.827, 6.516, -14.822], [2.525, 2.741, -14.766], [-1.939, 2.103, -14.752], [-1.043, 9.028, -14.746], [-7.293, 5.919, -14.748], [1.631, 7.164, -14.743], [-5.044, 6.186, -14.112], [0.288, 2.491, -14.055], [-0.596, 6.799, -14.034], [-3.282, 8.723, -14.035], [3.868, 7.463, -14.021], [6.508, 5.563, -14.017], [2.075, 4.932, -14.008], [1.21, 9.415, -14.011], [-2.374, 4.315, -14.008], [-2.947, 6.512, -12.537], [1.584, 7.241, -12.458], [-1.858, 2.06, -12.451], [4.27, 5.136, -12.458], [2.372, 2.448, -12.408], [-0.115, 4.619, -12.384], [-4.581, 4.147, -12.376], [-1.277, 8.31, -11.97], [-0.152, 10.358, -11.995], [-5.91, 7.246, -10.057], [1.941, 6.983, -10.034], [6.038, 7.245, -10.027], [-2.042, 6.946, -9.979], [-4.171, 5.506, -10.088], [4.081, 5.764, -9.998], [-0.025, 5.525, -9.956], [-7.957, 5.897, -9.934], [1.958, 8.495, -8.033], [-1.997, 8.512, -8.012], [2.068, 2.857, -7.988], [-2.028, 2.871, -7.976], [0.003, 9.962, -8.06], [4.05, 4.28, -8.053], [-4.054, 4.225, -8.022], [0.011, 4.184, -7.963], [-4.01, 5.671, -6.015], [2.005, 7.088, -6.015], [0.0, 0.0, -6.015], [-2.005, 7.088, -6.015], [0.0, 5.671, -6.015], [-2.005, 1.418, -6.015], [4.01, 5.671, -6.015], [2.005, 1.418, -6.015], [-2.005, 8.506, -4.01], [-4.01, 4.253, -4.01], [2.005, 2.835, -4.01], [0.0, 9.924, -4.01], [2.005, 8.506, -4.01], [0.0, 4.253, -4.01], [-2.005, 2.835, -4.01], [4.01, 4.253, -4.01], [-8.019, 5.671, -2.005], [-2.005, 7.088, -2.005], [4.01, 5.671, -2.005], [2.005, 1.418, -2.005], [-4.01, 5.671, -2.005], [2.005, 7.088, -2.005], [0.0, 5.671, -2.005], [6.015, 7.088, -2.005], [2.005, 2.835, 0.0], [0.0, 9.924, 0.0], [-2.005, 2.835, 0.0], [4.01, 4.253, 0.0], [-2.005, 8.506, 0.0], [-4.01, 4.253, 0.0], [2.005, 8.506, 0.0], [0.0, 4.253, 0.0], [4.01, 5.671, 2.005], [-6.015, 7.088, 2.005], [0.0, 5.671, 2.005], [-2.005, 1.418, 2.005], [0.0, 0.0, 2.005], [-2.005, 7.088, 2.005], [-4.01, 5.671, 2.005], [2.005, 7.088, 2.005], [-2.005, 2.835, 4.01], [4.01, 4.253, 4.01], [2.005, 8.506, 4.01], [0.0, 4.253, 4.01], [2.005, 2.835, 4.01], [0.0, 9.924, 4.01], [-2.005, 8.506, 4.01], [-4.01, 4.253, 4.01], [0.0, 5.671, 6.015], [-2.005, 1.418, 6.015], [-4.01, 5.671, 6.015], [2.005, 7.088, 6.015], [4.01, 5.671, 6.015], [-6.015, 7.088, 6.015], [0.0, 0.0, 6.015], [-2.005, 7.088, 6.015], [0.008, 4.183, 7.962], [-4.056, 4.224, 8.023], [4.045, 4.276, 8.048], [0.002, 9.959, 8.057], [-2.031, 2.869, 7.978], [2.063, 2.855, 7.988], [-2.0, 8.51, 8.011], [1.957, 8.492, 8.034], [-7.962, 5.891, 9.933], [-0.022, 5.525, 9.952], [4.081, 5.757, 9.995], [-4.181, 5.509, 10.084], [-2.046, 6.937, 9.984], [6.036, 7.24, 10.03], [1.943, 6.979, 10.038], [-5.92, 7.245, 10.06], [-0.15, 10.352, 11.998], [-1.293, 8.313, 11.968], [-4.586, 4.131, 12.369], [-0.118, 4.61, 12.378], [2.373, 2.45, 12.407], [4.269, 5.125, 12.454], [-1.858, 2.056, 12.448], [1.576, 7.24, 12.454], [-2.943, 6.502, 12.535], [1.206, 9.414, 14.014], [-2.377, 4.311, 14.005], [2.071, 4.928, 14.006], [6.506, 5.56, 14.017], [3.865, 7.46, 14.021], [-3.283, 8.72, 14.034], [-0.598, 6.796, 14.032], [0.286, 2.487, 14.057], [-5.047, 6.183, 14.107], [1.629, 7.16, 14.74], [-1.941, 2.099, 14.749], [-7.296, 5.918, 14.75], [-1.044, 9.024, 14.748], [2.524, 2.736, 14.764], [-2.831, 6.512, 14.819], [-4.602, 3.986, 14.821], [4.296, 5.262, 14.82], [-0.154, 4.63, 14.828], [-0.159, 10.302, 15.709], [2.528, 8.396, 15.739], [1.614, 1.484, 15.736], [0.745, 5.887, 15.733], [-1.93, 7.778, 15.736], [-1.053, 3.364, 15.742], [5.177, 6.526, 15.745], [3.404, 3.994, 15.741], [-3.714, 5.246, 15.766], [0.308, 8.096, 16.422], [-0.624, 1.16, 16.435], [2.948, 6.206, 16.438], [-3.26, 3.043, 16.443], [5.637, 4.314, 16.447], [1.191, 3.687, 16.457], [-5.966, 4.932, 16.463], [-1.5, 5.559, 16.46], [-4.169, 7.471, 16.462], [-1.933, 7.776, 18.222], [-0.158, 10.298, 18.215], [1.623, 1.477, 18.221], [0.735, 5.889, 18.226], [2.522, 8.404, 18.226], [-3.723, 5.258, 18.23], [3.407, 3.998, 18.226], [5.186, 6.516, 18.228], [-1.041, 3.363, 18.228], [0.292, 8.092, 18.892], [-5.951, 4.939, 18.904], [-4.166, 7.461, 18.901], [2.961, 6.2, 18.9], [-3.274, 3.05, 18.901], [-1.493, 5.569, 18.902], [5.634, 4.309, 18.898], [-0.604, 1.156, 18.897], [1.181, 3.681, 18.904], [-1.044, 9.034, 19.941], [-7.284, 5.882, 19.942], [2.519, 2.733, 19.946], [1.629, 7.144, 19.946], [-4.609, 3.993, 19.949], [-2.826, 6.514, 19.946], [4.301, 5.253, 19.948], [-1.936, 2.102, 19.948], [-0.152, 4.624, 19.948], [-0.598, 6.832, 20.623], [1.181, 9.351, 20.622], [-5.056, 6.202, 20.624], [2.075, 4.941, 20.626], [3.857, 7.46, 20.626], [-2.379, 4.309, 20.625], [-3.269, 8.719, 20.623], [6.532, 5.567, 20.623], [0.294, 2.417, 20.624], [-1.043, 9.034, 22.397], [-7.281, 5.884, 22.398], [2.521, 2.734, 22.398], [1.63, 7.144, 22.398], [-4.608, 3.994, 22.398], [-2.825, 6.514, 22.398], [4.304, 5.253, 22.399], [-1.934, 2.103, 22.398], [-0.152, 4.624, 22.398], [-0.599, 6.828, 23.083], [1.183, 9.348, 23.082], [-5.054, 6.198, 23.083], [2.075, 4.938, 23.084], [3.857, 7.457, 23.084], [-2.381, 4.307, 23.083], [-3.272, 8.717, 23.083], [6.53, 5.567, 23.083], [0.292, 2.417, 23.084], [0.292, 8.088, 24.103], [-5.945, 4.937, 24.103], [-4.163, 7.457, 24.103], [2.966, 6.197, 24.104], [-3.272, 3.047, 24.104], [-1.49, 5.567, 24.104], [5.639, 4.307, 24.104], [-0.599, 1.157, 24.104], [1.184, 3.677, 24.104], [-1.935, 7.775, 24.788], [-0.153, 10.295, 24.789], [1.628, 1.474, 24.789], [0.738, 5.885, 24.789], [2.52, 8.404, 24.788], [-3.717, 5.254, 24.788], [3.411, 3.994, 24.79], [5.193, 6.514, 24.79], [-1.044, 3.364, 24.789], [-1.487, 5.567, 26.564], [0.294, 8.09, 26.562], [-5.943, 4.939, 26.562], [1.182, 3.68, 26.564], [2.969, 6.198, 26.565], [-3.268, 3.046, 26.566], [-4.16, 7.458, 26.563], [5.641, 4.31, 26.565], [-0.6, 1.159, 26.566], [0.739, 5.883, 27.242], [2.52, 8.402, 27.24], [-3.716, 5.251, 27.24], [3.413, 3.993, 27.242], [5.195, 6.513, 27.247], [-1.045, 3.361, 27.246], [-1.933, 7.773, 27.24], [-0.152, 10.294, 27.242], [1.63, 1.472, 27.239], [-0.594, 6.828, 28.284], [1.186, 9.347, 28.288], [-5.049, 6.197, 28.287], [2.078, 4.938, 28.286], [3.86, 7.456, 28.289], [-2.379, 4.303, 28.291], [-3.268, 8.716, 28.286], [6.536, 5.569, 28.296], [0.293, 2.415, 28.284], [-0.152, 4.624, 28.968], [1.632, 7.145, 28.962], [-4.608, 3.992, 28.96], [2.522, 2.734, 28.959], [4.312, 5.253, 28.967], [-1.933, 2.103, 28.973], [-2.816, 6.51, 28.96], [-1.04, 9.036, 28.962], [-7.273, 5.881, 28.962]]}, "structure_relaxed_in_r2scan": {"lattice_angstrom": [[8.019, 5.671, 0.0], [-8.019, 5.671, 0.0], [-1.725, 3.201, 47.231]], "species": ["Mo", "Mo", "Mo", "Mo", "Mo", "Mo", "Mo", "Mo", "Mo", "B", "B", "B", "B", "B", "B", "B", "B", "B", "B", "B", "B", "B", "B", "B", "B", "B", "B", "Mo", "Mo", "Mo", "Mo", "Mo", "Mo", "Mo", "Mo", "Mo", "Ga", "Ga", "Ga", "As", "Ga", "As", "As", "Ga", "As", "As", "As", "As", "As", "Ga", "Ga", "Ga", "Ga", "Ga", "Ga", "Ga", "Ga", "As", "As", "As", "As", "Ga", "As", "Ga", "As", "Ga", "As", "Ga", "As", "Ga", "As", "Ga", "As", "Ga", "As", "Ga", "As", "Ga", "As", "Ga", "As", "Ga", "As", "Ga", "As", "Ga", "As", "Ga", "As", "Ga", "As", "Ga", "As", "Ga", "As", "Ga", "As", "Ga", "As", "Ga", "As", "Ga", "As", "Ga", "As", "Ga", "As", "Ga", "As", "Ga", "As", "Ga", "As", "Ga", "As", "Ga", "As", "As", "As", "As", "As", "Ga", "Ga", "Ga", "Ga", "Ga", "Ga", "Ga", "Ga", "As", "As", "As", "As", "As", "Ga", "As", "As", "Ga", "As", "Ga", "Ga", "Ga", "Mo", "Mo", "Mo", "Mo", "Mo", "Mo", "Mo", "Mo", "Mo", "B", "B", "B", "B", "B", "B", "B", "B", "B", "B", "B", "B", "B", "B", "B", "B", "B", "B", "Mo", "Mo", "Mo", "Mo", "Mo", "Mo", "Mo", "Mo", "Mo", "Mo", "Mo", "Mo", "Mo", "Mo", "Mo", "Mo", "Mo", "Mo", "B", "B", "B", "B", "B", "B", "B", "B", "B", "B", "B", "B", "B", "B", "B", "B", "B", "B", "Mo", "Mo", "Mo", "Mo", "Mo", "Mo", "Mo", "Mo", "Mo", "Mo", "Mo", "Mo", "Mo", "Mo", "Mo", "Mo", "Mo", "Mo", "B", "B", "B", "B", "B", "B", "B", "B", "B", "B", "B", "B", "B", "B", "B", "B", "B", "B", "Mo", "Mo", "Mo", "Mo", "Mo", "Mo", "Mo", "Mo", "Mo", "Mo", "Mo", "Mo", "Mo", "Mo", "Mo", "Mo", "Mo", "Mo", "B", "B", "B", "B", "B", "B", "B", "B", "B", "B", "B", "B", "B", "B", "B", "B", "B", "B", "Mo", "Mo", "Mo", "Mo", "Mo", "Mo", "Mo", "Mo", "Mo"], "cartesian_positions_angstrom": [[-4.216, 7.399, -16.481], [-1.57, 5.492, -16.481], [-6.038, 4.857, -16.504], [1.121, 3.638, -16.484], [5.576, 4.246, -16.472], [-3.337, 2.973, -16.48], [2.893, 6.13, -16.468], [-0.676, 1.085, -16.459], [0.211, 8.028, -16.451], [-3.786, 5.175, -15.781], [3.343, 3.924, -15.767], [5.121, 6.452, -15.785], [-1.12, 3.3, -15.78], [-2.001, 7.706, -15.723], [2.451, 8.332, -15.774], [0.674, 5.825, -15.754], [1.546, 1.421, -15.79], [-0.234, 10.239, -15.745], [-0.221, 4.567, -14.829], [4.243, 5.187, -14.837], [-4.694, 3.91, -14.824], [-2.904, 6.446, -14.788], [2.458, 2.659, -14.805], [-1.995, 2.02, -14.792], [-1.122, 8.962, -14.742], [-7.358, 5.855, -14.77], [1.556, 7.089, -14.778], [-5.161, 6.106, -14.161], [0.245, 2.407, -14.08], [-0.675, 6.737, -14.027], [-3.342, 8.647, -14.028], [3.806, 7.389, -14.074], [6.451, 5.491, -14.028], [2.009, 4.869, -14.032], [1.108, 9.337, -14.077], [-2.453, 4.222, -14.053], [-3.14, 6.329, -12.434], [1.506, 7.276, -12.447], [-1.886, 2.024, -12.438], [4.2, 5.055, -12.464], [2.346, 2.357, -12.402], [-0.159, 4.594, -12.392], [-4.679, 4.077, -12.41], [-1.42, 8.193, -11.874], [-0.223, 10.237, -12.01], [-5.881, 7.26, -10.044], [1.99, 6.953, -10.063], [6.071, 7.204, -10.029], [-1.861, 7.089, -9.731], [-3.91, 5.746, -10.096], [4.117, 5.727, -10.016], [0.007, 5.534, -9.904], [-7.902, 5.865, -9.999], [2.018, 8.509, -8.063], [-1.882, 8.622, -7.907], [2.095, 2.854, -7.985], [-2.029, 2.88, -7.988], [0.095, 10.023, -8.042], [4.082, 4.276, -8.031], [-4.013, 4.289, -8.084], [0.038, 4.16, -7.937], [-4.01, 5.671, -6.015], [2.005, 7.088, -6.015], [0.0, 0.0, -6.015], [-2.005, 7.088, -6.015], [0.0, 5.671, -6.015], [-2.005, 1.418, -6.015], [4.01, 5.671, -6.015], [2.005, 1.418, -6.015], [-2.005, 8.506, -4.01], [-4.01, 4.253, -4.01], [2.005, 2.835, -4.01], [0.0, 9.924, -4.01], [2.005, 8.506, -4.01], [0.0, 4.253, -4.01], [-2.005, 2.835, -4.01], [4.01, 4.253, -4.01], [-8.019, 5.671, -2.005], [-2.005, 7.088, -2.005], [4.01, 5.671, -2.005], [2.005, 1.418, -2.005], [-4.01, 5.671, -2.005], [2.005, 7.088, -2.005], [0.0, 5.671, -2.005], [6.015, 7.088, -2.005], [2.005, 2.835, 0.0], [0.0, 9.924, 0.0], [-2.005, 2.835, 0.0], [4.01, 4.253, 0.0], [-2.005, 8.506, 0.0], [-4.01, 4.253, 0.0], [2.005, 8.506, 0.0], [0.0, 4.253, 0.0], [4.01, 5.671, 2.005], [-6.015, 7.088, 2.005], [0.0, 5.671, 2.005], [-2.005, 1.418, 2.005], [0.0, 0.0, 2.005], [-2.005, 7.088, 2.005], [-4.01, 5.671, 2.005], [2.005, 7.088, 2.005], [-2.005, 2.835, 4.01], [4.01, 4.253, 4.01], [2.005, 8.506, 4.01], [0.0, 4.253, 4.01], [2.005, 2.835, 4.01], [0.0, 9.924, 4.01], [-2.005, 8.506, 4.01], [-4.01, 4.253, 4.01], [0.0, 5.671, 6.015], [-2.005, 1.418, 6.015], [-4.01, 5.671, 6.015], [2.005, 7.088, 6.015], [4.01, 5.671, 6.015], [-6.015, 7.088, 6.015], [0.0, 0.0, 6.015], [-2.005, 7.088, 6.015], [0.046, 4.164, 7.934], [-4.007, 4.292, 8.08], [4.09, 4.28, 8.028], [0.101, 10.025, 8.04], [-2.022, 2.888, 7.98], [2.103, 2.859, 7.979], [-1.876, 8.626, 7.903], [2.024, 8.513, 8.057], [-7.888, 5.879, 9.985], [0.021, 5.542, 9.898], [4.132, 5.74, 10.005], [-3.903, 5.748, 10.091], [-1.851, 7.092, 9.725], [6.086, 7.216, 10.016], [2.004, 6.962, 10.052], [-5.867, 7.27, 10.037], [-0.195, 10.254, 11.994], [-1.392, 8.212, 11.857], [-4.646, 4.103, 12.391], [-0.134, 4.614, 12.38], [2.376, 2.387, 12.388], [4.233, 5.08, 12.45], [-1.855, 2.049, 12.422], [1.535, 7.303, 12.433], [-3.108, 6.358, 12.422], [1.144, 9.367, 14.061], [-2.419, 4.253, 14.033], [2.044, 4.897, 14.015], [6.486, 5.52, 14.01], [3.84, 7.421, 14.055], [-3.306, 8.674, 14.012], [-0.64, 6.766, 14.012], [0.279, 2.437, 14.063], [-5.126, 6.134, 14.143], [1.592, 7.119, 14.761], [-1.96, 2.051, 14.773], [-7.322, 5.884, 14.752], [-1.086, 8.992, 14.724], [2.494, 2.688, 14.787], [-2.869, 6.476, 14.772], [-4.658, 3.939, 14.808], [4.279, 5.218, 14.819], [-0.186, 4.597, 14.812], [-0.198, 10.271, 15.727], [2.488, 8.363, 15.757], [1.583, 1.452, 15.772], [0.712, 5.856, 15.737], [-1.964, 7.738, 15.706], [-1.083, 3.332, 15.761], [5.158, 6.485, 15.766], [3.38, 3.955, 15.749], [-3.749, 5.207, 15.763], [0.249, 8.062, 16.433], [-0.637, 1.119, 16.44], [2.932, 6.164, 16.449], [-3.298, 3.007, 16.461], [5.615, 4.279, 16.454], [1.161, 3.669, 16.465], [-6.0, 4.89, 16.486], [-1.531, 5.524, 16.462], [-4.178, 7.432, 16.462], [-1.961, 7.743, 18.218], [-0.177, 10.264, 18.216], [1.606, 1.451, 18.228], [0.708, 5.859, 18.22], [2.489, 8.376, 18.223], [-3.753, 5.23, 18.222], [3.386, 3.97, 18.219], [5.162, 6.485, 18.223], [-1.063, 3.335, 18.224], [0.265, 8.065, 18.911], [-5.975, 4.913, 18.927], [-4.189, 7.437, 18.918], [2.937, 6.173, 18.918], [-3.298, 3.023, 18.917], [-1.517, 5.542, 18.917], [5.616, 4.284, 18.915], [-0.623, 1.13, 18.909], [1.159, 3.656, 18.92], [-1.069, 9.011, 19.942], [-7.308, 5.859, 19.946], [2.498, 2.712, 19.95], [1.602, 7.121, 19.948], [-4.632, 3.967, 19.948], [-2.851, 6.491, 19.945], [4.28, 5.228, 19.95], [-1.958, 2.078, 19.942], [-0.177, 4.601, 19.948], [-0.624, 6.808, 20.631], [1.156, 9.326, 20.634], [-5.075, 6.176, 20.637], [2.052, 4.916, 20.634], [3.833, 7.434, 20.632], [-2.405, 4.286, 20.632], [-3.295, 8.696, 20.633], [6.509, 5.545, 20.63], [0.268, 2.395, 20.633], [-1.065, 9.014, 22.41], [-7.298, 5.865, 22.411], [2.501, 2.713, 22.411], [1.605, 7.126, 22.41], [-4.628, 3.972, 22.409], [-2.844, 6.494, 22.409], [4.281, 5.236, 22.41], [-1.954, 2.087, 22.409], [-0.174, 4.604, 22.41], [-0.617, 6.811, 23.09], [1.164, 9.332, 23.089], [-5.071, 6.18, 23.093], [2.056, 4.92, 23.089], [3.837, 7.441, 23.091], [-2.4, 4.29, 23.091], [-3.291, 8.7, 23.091], [6.51, 5.551, 23.088], [0.274, 2.399, 23.09], [0.274, 8.073, 24.122], [-5.962, 4.921, 24.119], [-4.18, 7.442, 24.122], [2.947, 6.183, 24.12], [-3.289, 3.031, 24.121], [-1.506, 5.551, 24.121], [5.621, 4.292, 24.12], [-0.617, 1.141, 24.12], [1.167, 3.661, 24.119], [-1.952, 7.757, 24.8], [-0.173, 10.279, 24.802], [1.612, 1.455, 24.802], [0.721, 5.866, 24.8], [2.502, 8.389, 24.8], [-3.733, 5.236, 24.802], [3.395, 3.978, 24.801], [5.174, 6.496, 24.8], [-1.059, 3.346, 24.802], [-1.506, 5.552, 26.579], [0.278, 8.073, 26.578], [-5.961, 4.922, 26.579], [1.17, 3.665, 26.574], [2.952, 6.183, 26.578], [-3.284, 3.032, 26.581], [-4.18, 7.444, 26.58], [5.622, 4.294, 26.58], [-0.619, 1.143, 26.577], [0.725, 5.872, 27.262], [2.507, 8.387, 27.262], [-3.731, 5.238, 27.268], [3.396, 3.98, 27.267], [5.178, 6.5, 27.268], [-1.062, 3.348, 27.266], [-1.95, 7.76, 27.263], [-0.17, 10.28, 27.264], [1.615, 1.456, 27.264], [-0.61, 6.816, 28.291], [1.166, 9.334, 28.294], [-5.069, 6.184, 28.294], [2.06, 4.927, 28.294], [3.845, 7.444, 28.297], [-2.393, 4.29, 28.302], [-3.287, 8.702, 28.294], [6.514, 5.555, 28.3], [0.273, 2.404, 28.284], [-0.164, 4.613, 28.984], [1.618, 7.132, 28.992], [-4.627, 3.977, 28.989], [2.497, 2.722, 28.99], [4.29, 5.236, 28.994], [-1.948, 2.085, 28.997], [-2.832, 6.498, 28.988], [-1.06, 9.021, 28.992], [-7.3, 5.868, 28.989]]}}, {"contact_face": "(001)", "contact_strains_percent": [1.7, -4.1], "area_angstrom2": 113.7, "formula": "As68B72Ga66Mo72", "electron_barrier_eV": 0.43, "hole_barrier_eV": 0.8, "interface_energy_J_per_m2": 1.84, "k_mesh": [4, 2, 1], "largest_force_eV_per_angstrom": 0.103, "relaxation_settled": true, "thickest_mixed_layer_angstrom": 0.0, "contact_atoms": 144, "contact_atoms_over_3.6_angstrom_from_the_semiconductors": 95, "structure_from_the_learned_potential": {"lattice_angstrom": [[-8.019, 5.671, 0.0], [-4.01, -11.341, 0.0], [-3.512, 3.917, 39.325]], "species": ["Mo", "Mo", "Mo", "Mo", "Mo", "Mo", "Mo", "Mo", "Mo", "Mo", "Mo", "Mo", "B", "B", "B", "B", "B", "B", "B", "B", "B", "B", "B", "B", "B", "B", "B", "B", "B", "B", "B", "B", "B", "B", "B", "B", "Mo", "Mo", "Mo", "Mo", "Mo", "Mo", "Mo", "Mo", "Mo", "Mo", "Mo", "Mo", "As", "As", "As", "Ga", "Ga", "Ga", "Ga", "As", "Ga", "As", "Ga", "As", "As", "Ga", "As", "As", "As", "As", "Ga", "Ga", "Ga", "Ga", "Ga", "Ga", "Ga", "Ga", "Ga", "As", "As", "As", "As", "As", "Ga", "As", "Ga", "As", "Ga", "As", "Ga", "As", "Ga", "As", "Ga", "As", "Ga", "As", "Ga", "As", "Ga", "As", "Ga", "As", "Ga", "As", "Ga", "As", "Ga", "As", "Ga", "As", "Ga", "As", "Ga", "As", "Ga", "As", "Ga", "As", "Ga", "As", "Ga", "As", "Ga", "As", "Ga", "As", "Ga", "As", "Ga", "As", "Ga", "As", "Ga", "As", "Ga", "As", "Ga", "As", "Ga", "As", "Ga", "As", "Ga", "As", "Ga", "As", "Ga", "As", "Ga", "As", "Ga", "As", "As", "As", "As", "As", "As", "Ga", "Ga", "Ga", "Ga", "Ga", "Ga", "As", "Ga", "Ga", "Ga", "As", "As", "As", "Ga", "As", "As", "As", "Ga", "Ga", "As", "Ga", "Ga", "As", "Ga", "As", "As", "As", "Mo", "Mo", "Mo", "Mo", "Mo", "Mo", "Mo", "Mo", "Mo", "Mo", "Mo", "Mo", "B", "B", "B", "B", "B", "B", "B", "B", "B", "B", "B", "B", "B", "B", "B", "B", "B", "B", "B", "B", "B", "B", "B", "B", "Mo", "Mo", "Mo", "Mo", "Mo", "Mo", "Mo", "Mo", "Mo", "Mo", "Mo", "Mo", "Mo", "Mo", "Mo", "Mo", "Mo", "Mo", "Mo", "Mo", "Mo", "Mo", "Mo", "Mo", "B", "B", "B", "B", "B", "B", "B", "B", "B", "B", "B", "B", "B", "B", "B", "B", "B", "B", "B", "B", "B", "B", "B", "B", "Mo", "Mo", "Mo", "Mo", "Mo", "Mo", "Mo", "Mo", "Mo", "Mo", "Mo", "Mo"], "cartesian_positions_angstrom": [[-2.531, 0.358, -16.644], [-6.547, -1.516, -16.624], [-3.547, -2.481, -16.618], [-7.541, 5.076, -16.621], [-9.564, -0.581, -16.617], [-8.543, 2.232, -16.618], [-8.552, -7.194, -16.617], [-5.561, 1.314, -16.619], [-7.544, -4.337, -16.612], [-5.536, -8.134, -16.605], [-10.544, -3.397, -16.606], [-4.565, -5.303, -16.592], [-4.55, -0.585, -15.904], [-1.515, -1.547, -15.897], [-4.522, -10.044, -15.891], [-3.544, 2.267, -15.896], [-2.54, -4.361, -15.883], [-3.55, -7.196, -15.863], [-8.565, -2.468, -15.869], [-7.55, 0.372, -15.872], [-9.548, -5.305, -15.868], [-5.564, -3.406, -15.843], [-6.556, -6.241, -15.84], [-6.542, 3.195, -15.844], [-4.052, 0.842, -14.975], [-8.065, -1.04, -14.96], [-3.059, -5.772, -14.94], [-4.029, -8.625, -14.914], [-10.044, -6.735, -14.905], [-2.019, -2.968, -14.907], [-1.035, -0.123, -14.899], [-5.051, -1.988, -14.889], [-7.049, -7.666, -14.896], [-9.067, -3.882, -14.88], [-6.071, -4.817, -14.862], [-7.043, 1.783, -14.873], [-3.029, -1.072, -14.222], [-6.044, -9.566, -14.212], [-11.061, -4.875, -14.149], [-6.05, -0.122, -14.143], [-7.088, -2.874, -14.128], [-4.05, -3.878, -14.116], [-8.07, -5.77, -14.126], [-9.072, 0.794, -14.116], [-8.052, 3.662, -14.107], [-5.006, 2.745, -14.119], [-10.076, -1.95, -14.087], [-5.054, -6.742, -14.075], [-3.947, 0.754, -12.688], [-3.958, -8.773, -12.54], [-3.198, -5.771, -12.5], [-6.108, -4.686, -12.464], [-7.002, 1.892, -12.442], [-9.074, -3.97, -12.431], [-1.999, -2.892, -12.418], [-7.979, -0.98, -12.404], [-4.767, -1.937, -12.215], [-7.269, 4.949, -12.072], [-6.491, -8.126, -11.998], [-8.811, -7.009, -11.965], [-2.13, 1.476, -10.056], [-4.219, -0.154, -10.196], [-6.131, 1.44, -10.064], [-1.926, -4.001, -10.055], [-6.054, -4.512, -9.994], [-9.879, -4.135, -9.979], [-8.076, 0.021, -10.009], [-8.003, 5.931, -9.959], [-3.836, -5.522, -9.952], [-8.127, -5.819, -9.8], [-6.007, -2.855, -8.059], [-5.991, -8.551, -8.026], [-6.101, 2.822, -8.014], [-1.984, -2.743, -7.976], [-9.968, -2.784, -7.962], [-4.033, -1.407, -8.058], [-3.963, -7.097, -8.065], [-8.017, 4.348, -8.052], [-7.998, -1.409, -8.04], [-8.043, -7.229, -7.893], [-4.01, 0.0, -6.015], [-6.015, -4.253, -6.015], [-8.019, -5.671, -6.015], [-6.015, 1.418, -6.015], [-4.01, -11.341, -6.015], [-2.005, -4.253, -6.015], [-4.01, -5.671, -6.015], [-2.005, 1.418, -6.015], [-8.019, 0.0, -6.015], [-10.024, -4.253, -6.015], [-6.015, -8.506, -4.01], [-4.01, -1.418, -4.01], [-6.015, -2.835, -4.01], [-8.019, -7.088, -4.01], [-10.024, -2.835, -4.01], [-8.019, 4.253, -4.01], [-2.005, -2.835, -4.01], [-4.01, -7.088, -4.01], [-6.015, 2.835, -4.01], [-8.019, -1.418, -4.01], [-4.01, -5.671, -2.005], [-2.005, 1.418, -2.005], [-4.01, 0.0, -2.005], [-6.015, -4.253, -2.005], [-8.019, 0.0, -2.005], [-10.024, -4.253, -2.005], [0.0, 0.0, -2.005], [-2.005, -4.253, -2.005], [-8.019, -5.671, -2.005], [-6.015, 1.418, -2.005], [-2.005, -2.835, 0.0], [-4.01, -7.088, 0.0], [-6.015, -8.506, 0.0], [-4.01, -1.418, 0.0], [-6.015, 2.835, 0.0], [-8.019, -1.418, 0.0], [-10.024, -2.835, 0.0], [-8.019, 4.253, 0.0], [-6.015, -2.835, 0.0], [-8.019, -7.088, 0.0], [0.0, 0.0, 2.005], [-2.005, -4.253, 2.005], [-4.01, -5.671, 2.005], [-6.015, -9.924, 2.005], [-8.019, -5.671, 2.005], [-6.015, 1.418, 2.005], [-8.019, 0.0, 2.005], [-10.024, -4.253, 2.005], [-4.01, 0.0, 2.005], [-6.015, -4.253, 2.005], [-10.024, -2.835, 4.01], [-8.019, 4.253, 4.01], [-2.005, -2.835, 4.01], [-4.01, -7.088, 4.01], [-6.015, -2.835, 4.01], [-8.019, -7.088, 4.01], [-6.015, 2.835, 4.01], [-8.019, -1.418, 4.01], [-6.015, -8.506, 4.01], [-4.01, -1.418, 4.01], [-8.019, 0.0, 6.015], [-10.024, -4.253, 6.015], [0.0, 0.0, 6.015], [-2.005, -4.253, 6.015], [-4.01, 0.0, 6.015], [-6.015, -4.253, 6.015], [-8.019, -5.671, 6.015], [-6.015, 1.418, 6.015], [-4.01, -5.671, 6.015], [-2.005, 1.418, 6.015], [-8.035, -7.146, 7.978], [-4.004, -1.392, 7.997], [-8.052, -1.478, 8.013], [-3.954, -7.134, 8.075], [-8.048, 4.329, 8.086], [-5.976, -2.757, 7.924], [-6.024, -8.48, 7.974], [-1.984, -2.782, 7.991], [-6.104, 2.858, 8.035], [-10.004, -2.94, 8.089], [-7.823, -5.692, 9.893], [-5.901, -4.218, 9.817], [-4.146, 0.069, 9.943], [-3.857, -5.551, 9.944], [-8.048, -0.117, 10.008], [-2.168, 1.469, 9.935], [-1.895, -4.125, 10.042], [-6.174, 1.42, 10.045], [-0.168, 0.067, 10.133], [-9.938, -4.432, 10.115], [-6.82, -6.616, 11.996], [-4.508, -1.115, 12.024], [-5.493, -3.323, 12.037], [-3.072, 2.365, 12.071], [-7.986, -1.287, 12.399], [-2.036, -3.353, 12.422], [-8.995, -4.195, 12.475], [-3.286, -6.029, 12.481], [-6.858, 1.545, 12.472], [-5.942, 4.236, 12.516], [-1.001, -0.536, 12.524], [-4.013, -8.977, 12.562], [-6.031, -0.457, 14.072], [-5.095, -7.035, 14.086], [-3.01, -1.403, 14.089], [-10.081, -2.249, 14.103], [-9.072, 0.464, 14.125], [-8.03, 3.349, 14.136], [-7.096, -3.232, 14.128], [-8.069, -6.121, 14.157], [-11.092, -5.198, 14.162], [-4.054, -4.229, 14.162], [-5.007, 2.395, 14.188], [-1.989, 1.402, 14.187], [-4.022, 0.492, 14.878], [-7.035, 1.427, 14.88], [-6.076, -5.141, 14.879], [-9.075, -4.207, 14.884], [-2.043, -3.281, 14.879], [-5.048, -2.335, 14.885], [-4.054, -8.927, 14.907], [-7.048, -8.015, 14.912], [-6.032, 4.273, 14.942], [-8.044, -1.376, 14.95], [-3.067, -6.098, 14.958], [-1.034, -0.464, 14.989], [-4.535, -0.922, 15.84], [-6.562, -6.576, 15.868], [-5.57, -3.739, 15.859], [-8.571, -2.797, 15.874], [-3.557, -7.52, 15.88], [-7.55, 0.034, 15.878], [-6.538, 2.844, 15.881], [-3.526, 1.907, 15.884], [-2.547, -4.683, 15.887], [-9.568, -5.631, 15.898], [-1.53, -1.884, 15.91], [-4.537, -10.366, 15.919], [-10.566, -3.732, 16.59], [-8.552, 1.909, 16.595], [-5.544, 0.954, 16.6], [-5.543, -8.464, 16.609], [-3.543, -2.795, 16.606], [-4.572, -5.643, 16.609], [-7.568, -4.685, 16.61], [-6.545, -1.848, 16.612], [-9.564, -0.909, 16.622], [-8.555, -7.53, 16.632], [-2.548, 0.007, 16.63], [-7.537, 4.743, 16.636], [-6.555, -6.581, 18.428], [-3.546, -7.526, 18.434], [-8.561, -2.8, 18.431], [-3.543, 1.918, 18.426], [-4.543, -10.364, 18.432], [-9.56, -5.635, 18.433], [-4.549, -0.917, 18.425], [-1.536, -1.867, 18.432], [-6.549, 2.859, 18.43], [-5.553, -3.747, 18.422], [-2.543, -4.694, 18.428], [-7.556, 0.03, 18.43], [-8.558, -7.531, 19.15], [-5.551, -8.473, 19.147], [-10.562, -3.746, 19.15], [-5.549, 0.97, 19.146], [-2.54, 0.026, 19.144], [-7.551, 4.753, 19.15], [-6.557, -1.86, 19.146], [-3.548, -2.808, 19.14], [-8.557, 1.915, 19.146], [-7.556, -4.691, 19.148], [-4.55, -5.639, 19.146], [-9.563, -0.914, 19.153], [-7.052, -8.003, 20.179], [-4.045, -8.945, 20.183], [-9.058, -4.218, 20.184], [-4.046, 0.499, 20.178], [-1.034, -0.444, 20.181], [-6.047, 4.282, 20.178], [-5.052, -2.334, 20.174], [-2.041, -3.281, 20.177], [-7.053, 1.443, 20.179], [-6.051, -5.163, 20.181], [-3.044, -6.11, 20.183], [-8.059, -1.386, 20.185], [-8.05, -6.111, 20.902], [-5.048, -7.053, 20.904], [-10.061, -2.326, 20.908], [-5.044, 2.388, 20.898], [-2.04, 1.447, 20.895], [-11.059, -5.165, 20.902], [-6.052, -0.444, 20.898], [-3.045, -1.391, 20.891], [-8.053, 3.333, 20.898], [-7.055, -3.272, 20.899], [-4.046, -4.218, 20.894], [-9.059, 0.503, 20.903]]}, "structure_relaxed_in_r2scan": {"lattice_angstrom": [[-8.019, 5.671, 0.0], [-4.01, -11.341, 0.0], [-3.518, 3.93, 39.33]], "species": ["Mo", "Mo", "Mo", "Mo", "Mo", "Mo", "Mo", "Mo", "Mo", "Mo", "Mo", "Mo", "B", "B", "B", "B", "B", "B", "B", "B", "B", "B", "B", "B", "B", "B", "B", "B", "B", "B", "B", "B", "B", "B", "B", "B", "Mo", "Mo", "Mo", "Mo", "Mo", "Mo", "Mo", "Mo", "Mo", "Mo", "Mo", "Mo", "As", "As", "As", "Ga", "Ga", "Ga", "Ga", "As", "Ga", "As", "Ga", "As", "As", "Ga", "As", "As", "As", "As", "Ga", "Ga", "Ga", "Ga", "Ga", "Ga", "Ga", "Ga", "Ga", "As", "As", "As", "As", "As", "Ga", "As", "Ga", "As", "Ga", "As", "Ga", "As", "Ga", "As", "Ga", "As", "Ga", "As", "Ga", "As", "Ga", "As", "Ga", "As", "Ga", "As", "Ga", "As", "Ga", "As", "Ga", "As", "Ga", "As", "Ga", "As", "Ga", "As", "Ga", "As", "Ga", "As", "Ga", "As", "Ga", "As", "Ga", "As", "Ga", "As", "Ga", "As", "Ga", "As", "Ga", "As", "Ga", "As", "Ga", "As", "Ga", "As", "Ga", "As", "Ga", "As", "Ga", "As", "Ga", "As", "Ga", "As", "Ga", "As", "As", "As", "As", "As", "As", "Ga", "Ga", "Ga", "Ga", "Ga", "Ga", "As", "Ga", "Ga", "Ga", "As", "As", "As", "Ga", "As", "As", "As", "Ga", "Ga", "As", "Ga", "Ga", "As", "Ga", "As", "As", "As", "Mo", "Mo", "Mo", "Mo", "Mo", "Mo", "Mo", "Mo", "Mo", "Mo", "Mo", "Mo", "B", "B", "B", "B", "B", "B", "B", "B", "B", "B", "B", "B", "B", "B", "B", "B", "B", "B", "B", "B", "B", "B", "B", "B", "Mo", "Mo", "Mo", "Mo", "Mo", "Mo", "Mo", "Mo", "Mo", "Mo", "Mo", "Mo", "Mo", "Mo", "Mo", "Mo", "Mo", "Mo", "Mo", "Mo", "Mo", "Mo", "Mo", "Mo", "B", "B", "B", "B", "B", "B", "B", "B", "B", "B", "B", "B", "B", "B", "B", "B", "B", "B", "B", "B", "B", "B", "B", "B", "Mo", "Mo", "Mo", "Mo", "Mo", "Mo", "Mo", "Mo", "Mo", "Mo", "Mo", "Mo"], "cartesian_positions_angstrom": [[-2.53, 0.355, -16.652], [-6.549, -1.525, -16.644], [-3.55, -2.492, -16.636], [-7.549, 5.069, -16.622], [-9.566, -0.596, -16.641], [-8.544, 2.226, -16.634], [-8.557, -7.206, -16.627], [-5.559, 1.299, -16.644], [-7.556, -4.358, -16.642], [-5.542, -8.141, -16.628], [-10.559, -3.409, -16.631], [-4.561, -5.315, -16.62], [-4.544, -0.596, -15.916], [-1.521, -1.556, -15.902], [-4.533, -10.052, -15.896], [-3.537, 2.255, -15.908], [-2.537, -4.371, -15.905], [-3.558, -7.207, -15.883], [-8.571, -2.479, -15.899], [-7.545, 0.359, -15.896], [-9.556, -5.312, -15.872], [-5.565, -3.417, -15.864], [-6.56, -6.247, -15.86], [-6.535, 3.181, -15.864], [-4.044, 0.829, -14.973], [-8.06, -1.054, -14.957], [-3.06, -5.775, -14.947], [-4.044, -8.634, -14.912], [-10.053, -6.744, -14.886], [-2.015, -2.976, -14.91], [-1.047, -0.138, -14.897], [-5.05, -2.006, -14.903], [-7.043, -7.669, -14.886], [-9.07, -3.889, -14.913], [-6.074, -4.818, -14.894], [-7.036, 1.766, -14.906], [-3.019, -1.092, -14.232], [-6.035, -9.57, -14.211], [-11.068, -4.892, -14.157], [-6.034, -0.135, -14.159], [-7.093, -2.898, -14.166], [-4.051, -3.892, -14.147], [-8.076, -5.77, -14.149], [-9.063, 0.778, -14.141], [-8.043, 3.644, -14.126], [-4.995, 2.733, -14.149], [-10.082, -1.962, -14.105], [-5.07, -6.726, -14.123], [-3.894, 0.726, -12.652], [-4.028, -8.786, -12.538], [-3.204, -5.802, -12.494], [-6.124, -4.683, -12.476], [-6.88, 1.992, -12.395], [-9.115, -3.919, -12.45], [-1.999, -2.823, -12.366], [-7.905, -0.944, -12.413], [-4.753, -1.966, -12.138], [-7.28, 4.905, -12.05], [-6.469, -8.271, -11.855], [-8.7, -6.995, -11.944], [-2.137, 1.409, -9.96], [-4.255, -0.165, -10.197], [-6.182, 1.419, -10.062], [-1.96, -3.999, -10.049], [-6.037, -4.501, -10.021], [-9.862, -4.138, -10.011], [-8.137, 0.011, -9.985], [-7.984, 5.924, -9.956], [-3.84, -5.548, -9.957], [-8.1, -5.8, -9.786], [-6.004, -2.869, -8.072], [-5.988, -8.528, -8.008], [-6.112, 2.82, -8.026], [-1.998, -2.735, -7.976], [-9.973, -2.797, -7.975], [-4.048, -1.401, -8.041], [-3.964, -7.096, -8.047], [-8.018, 4.347, -8.04], [-8.001, -1.423, -8.017], [-8.054, -7.227, -7.888], [-4.01, 0.0, -6.015], [-6.015, -4.253, -6.015], [-8.019, -5.671, -6.015], [-6.015, 1.418, -6.015], [-4.01, -11.341, -6.015], [-2.005, -4.253, -6.015], [-4.01, -5.671, -6.015], [-2.005, 1.418, -6.015], [-8.019, 0.0, -6.015], [-10.024, -4.253, -6.015], [-6.015, -8.506, -4.01], [-4.01, -1.418, -4.01], [-6.015, -2.835, -4.01], [-8.019, -7.088, -4.01], [-10.024, -2.835, -4.01], [-8.019, 4.253, -4.01], [-2.005, -2.835, -4.01], [-4.01, -7.088, -4.01], [-6.015, 2.835, -4.01], [-8.019, -1.418, -4.01], [-4.01, -5.671, -2.005], [-2.005, 1.418, -2.005], [-4.01, 0.0, -2.005], [-6.015, -4.253, -2.005], [-8.019, 0.0, -2.005], [-10.024, -4.253, -2.005], [0.0, 0.0, -2.005], [-2.005, -4.253, -2.005], [-8.019, -5.671, -2.005], [-6.015, 1.418, -2.005], [-2.005, -2.835, 0.0], [-4.01, -7.088, 0.0], [-6.015, -8.506, 0.0], [-4.01, -1.418, 0.0], [-6.015, 2.835, 0.0], [-8.019, -1.418, 0.0], [-10.024, -2.835, 0.0], [-8.019, 4.253, 0.0], [-6.015, -2.835, 0.0], [-8.019, -7.088, 0.0], [0.0, 0.0, 2.005], [-2.005, -4.253, 2.005], [-4.01, -5.671, 2.005], [-6.015, -9.924, 2.005], [-8.019, -5.671, 2.005], [-6.015, 1.418, 2.005], [-8.019, 0.0, 2.005], [-10.024, -4.253, 2.005], [-4.01, 0.0, 2.005], [-6.015, -4.253, 2.005], [-10.024, -2.835, 4.01], [-8.019, 4.253, 4.01], [-2.005, -2.835, 4.01], [-4.01, -7.088, 4.01], [-6.015, -2.835, 4.01], [-8.019, -7.088, 4.01], [-6.015, 2.835, 4.01], [-8.019, -1.418, 4.01], [-6.015, -8.506, 4.01], [-4.01, -1.418, 4.01], [-8.019, 0.0, 6.015], [-10.024, -4.253, 6.015], [0.0, 0.0, 6.015], [-2.005, -4.253, 6.015], [-4.01, 0.0, 6.015], [-6.015, -4.253, 6.015], [-8.019, -5.671, 6.015], [-6.015, 1.418, 6.015], [-4.01, -5.671, 6.015], [-2.005, 1.418, 6.015], [-8.033, -7.157, 7.959], [-3.996, -1.393, 7.988], [-8.039, -1.489, 7.984], [-3.954, -7.15, 8.05], [-8.038, 4.343, 8.087], [-5.958, -2.768, 7.933], [-6.019, -8.497, 7.985], [-1.974, -2.778, 7.993], [-6.104, 2.861, 8.03], [-9.992, -2.935, 8.082], [-7.807, -5.721, 9.882], [-5.89, -4.24, 9.814], [-4.136, 0.052, 9.946], [-3.863, -5.6, 9.942], [-8.072, -0.115, 9.973], [-2.155, 1.462, 9.948], [-1.914, -4.142, 10.029], [-6.177, 1.4, 10.013], [-0.099, 0.099, 10.142], [-9.885, -4.398, 10.119], [-6.807, -6.628, 11.962], [-4.53, -1.132, 12.019], [-5.508, -3.354, 12.028], [-3.16, 2.373, 12.058], [-7.972, -1.254, 12.418], [-2.057, -3.328, 12.406], [-9.011, -4.132, 12.454], [-3.282, -6.014, 12.481], [-6.796, 1.581, 12.426], [-5.948, 4.198, 12.493], [-1.004, -0.506, 12.524], [-4.028, -8.969, 12.554], [-6.038, -0.446, 14.086], [-5.099, -7.03, 14.106], [-3.032, -1.41, 14.115], [-10.098, -2.266, 14.134], [-9.079, 0.46, 14.15], [-8.024, 3.35, 14.142], [-7.094, -3.222, 14.135], [-8.08, -6.113, 14.143], [-11.104, -5.196, 14.175], [-4.071, -4.232, 14.173], [-5.002, 2.397, 14.194], [-1.996, 1.398, 14.186], [-4.03, 0.495, 14.865], [-7.044, 1.428, 14.897], [-6.084, -5.133, 14.854], [-9.079, -4.209, 14.901], [-2.046, -3.287, 14.9], [-5.058, -2.331, 14.869], [-4.068, -8.931, 14.903], [-7.055, -8.015, 14.879], [-6.039, 4.276, 14.927], [-8.053, -1.373, 14.955], [-3.071, -6.097, 14.952], [-1.049, -0.476, 14.978], [-4.541, -0.919, 15.846], [-6.571, -6.575, 15.85], [-5.576, -3.738, 15.853], [-8.583, -2.793, 15.889], [-3.571, -7.518, 15.892], [-7.552, 0.034, 15.908], [-6.542, 2.853, 15.89], [-3.526, 1.907, 15.88], [-2.554, -4.687, 15.909], [-9.578, -5.633, 15.901], [-1.542, -1.883, 15.919], [-4.546, -10.368, 15.922], [-10.577, -3.734, 16.608], [-8.558, 1.911, 16.596], [-5.548, 0.956, 16.6], [-5.551, -8.46, 16.616], [-3.554, -2.797, 16.611], [-4.576, -5.638, 16.616], [-7.57, -4.692, 16.601], [-6.551, -1.848, 16.622], [-9.572, -0.909, 16.643], [-8.563, -7.525, 16.634], [-2.552, 0.012, 16.634], [-7.548, 4.745, 16.65], [-6.561, -6.58, 18.413], [-3.552, -7.524, 18.414], [-8.558, -2.804, 18.424], [-3.551, 1.925, 18.42], [-4.552, -10.364, 18.424], [-9.569, -5.637, 18.415], [-4.557, -0.915, 18.412], [-1.541, -1.863, 18.419], [-6.552, 2.865, 18.42], [-5.558, -3.746, 18.416], [-2.558, -4.694, 18.419], [-7.56, 0.026, 18.418], [-8.566, -7.531, 19.15], [-5.556, -8.472, 19.146], [-10.567, -3.745, 19.152], [-5.555, 0.972, 19.145], [-2.546, 0.03, 19.149], [-7.561, 4.755, 19.155], [-6.56, -1.859, 19.156], [-3.552, -2.805, 19.146], [-8.564, 1.917, 19.148], [-7.56, -4.691, 19.15], [-4.558, -5.636, 19.147], [-9.565, -0.915, 19.157], [-7.06, -8.001, 20.167], [-4.053, -8.946, 20.169], [-9.064, -4.22, 20.17], [-4.054, 0.505, 20.162], [-1.048, -0.443, 20.174], [-6.053, 4.284, 20.166], [-5.056, -2.334, 20.16], [-2.045, -3.277, 20.162], [-7.056, 1.445, 20.163], [-6.059, -5.164, 20.167], [-3.054, -6.111, 20.171], [-8.065, -1.384, 20.178], [-8.059, -6.112, 20.905], [-5.056, -7.055, 20.903], [-10.073, -2.327, 20.905], [-5.051, 2.39, 20.9], [-2.053, 1.45, 20.904], [-11.066, -5.168, 20.906], [-6.051, -0.442, 20.902], [-3.058, -1.39, 20.895], [-8.057, 3.334, 20.896], [-7.057, -3.274, 20.909], [-4.054, -4.22, 20.902], [-9.069, 0.504, 20.9]]}}, {"contact_face": "(001)", "contact_strains_percent": [5.1, -0.9], "area_angstrom2": 91.0, "formula": "As53B90Ga54Mo90", "electron_barrier_eV": 0.46, "hole_barrier_eV": 0.76, "interface_energy_J_per_m2": 1.91, "rough_electron_barriers_at_the_semiconductors_upper_and_lower_faces_from_the_field_in_its_middle_eV": [0.52, 0.41], "k_mesh": [4, 2, 1], "largest_force_eV_per_angstrom": 0.078, "relaxation_settled": true, "thickest_mixed_layer_angstrom": 0.0, "contact_atoms": 180, "contact_atoms_over_3.6_angstrom_from_the_semiconductors": 140, "structure_from_the_learned_potential": {"lattice_angstrom": [[4.01, 5.671, 0.0], [-12.029, 5.671, 0.0], [-5.938, 2.776, 47.382]], "species": ["Mo", "Mo", "Mo", "Mo", "Mo", "Mo", "Mo", "Mo", "Mo", "B", "B", "B", "B", "B", "B", "B", "B", "B", "B", "B", "B", "B", "B", "B", "B", "B", "B", "Mo", "Mo", "Mo", "Mo", "Mo", "Mo", "Mo", "Mo", "Mo", "Ga", "As", "Ga", "Ga", "Ga", "Ga", "As", "As", "Ga", "As", "As", "As", "As", "Ga", "As", "Ga", "Ga", "Ga", "Ga", "Ga", "Ga", "As", "Ga", "As", "As", "As", "Ga", "As", "Ga", "As", "Ga", "As", "Ga", "As", "Ga", "As", "Ga", "As", "Ga", "As", "Ga", "As", "Ga", "As", "Ga", "As", "Ga", "As", "Ga", "As", "Ga", "As", "Ga", "As", "Ga", "As", "Ga", "As", "Ga", "As", "Ga", "As", "Ga", "As", "Ga", "As", "Ga", "As", "Ga", "As", "Ga", "As", "Ga", "As", "Ga", "As", "Ga", "As", "Ga", "As", "Ga", "As", "As", "As", "As", "Ga", "As", "Ga", "Ga", "Ga", "Ga", "Ga", "Ga", "Ga", "As", "As", "As", "As", "As", "As", "Ga", "Ga", "As", "Ga", "Ga", "As", "As", "Mo", "Mo", "Mo", "Mo", "Mo", "Mo", "Mo", "Mo", "Mo", "B", "B", "B", "B", "B", "B", "B", "B", "B", "B", "B", "B", "B", "B", "B", "B", "B", "B", "Mo", "Mo", "Mo", "Mo", "Mo", "Mo", "Mo", "Mo", "Mo", "Mo", "Mo", "Mo", "Mo", "Mo", "Mo", "Mo", "Mo", "Mo", "B", "B", "B", "B", "B", "B", "B", "B", "B", "B", "B", "B", "B", "B", "B", "B", "B", "B", "Mo", "Mo", "Mo", "Mo", "Mo", "Mo", "Mo", "Mo", "Mo", "Mo", "Mo", "Mo", "Mo", "Mo", "Mo", "Mo", "Mo", "Mo", "B", "B", "B", "B", "B", "B", "B", "B", "B", "B", "B", "B", "B", "B", "B", "B", "B", "B", "Mo", "Mo", "Mo", "Mo", "Mo", "Mo", "Mo", "Mo", "Mo", "Mo", "Mo", "Mo", "Mo", "Mo", "Mo", "Mo", "Mo", "Mo", "B", "B", "B", "B", "B", "B", "B", "B", "B", "B", "B", "B", "B", "B", "B", "B", "B", "B", "Mo", "Mo", "Mo", "Mo", "Mo", "Mo", "Mo", "Mo", "Mo"], "cartesian_positions_angstrom": [[-0.289, 7.037, -16.634], [-0.734, 3.862, -16.622], [-3.401, 7.668, -16.601], [2.849, 6.411, -16.603], [-6.948, 5.19, -16.6], [-10.091, 5.832, -16.601], [-6.502, 8.314, -16.581], [-9.636, 8.934, -16.578], [-3.858, 4.51, -16.566], [-2.078, 5.738, -15.905], [-4.717, 9.617, -15.902], [1.047, 5.128, -15.902], [-8.284, 7.075, -15.888], [-7.838, 10.205, -15.88], [0.608, 2.016, -15.869], [-5.619, 3.262, -15.855], [-2.519, 2.624, -15.859], [-5.178, 6.409, -15.834], [-0.53, 5.429, -14.996], [-3.144, 9.27, -14.951], [-3.631, 6.082, -14.918], [2.611, 4.83, -14.926], [-6.265, 9.922, -14.917], [-0.964, 2.3, -14.913], [-9.839, 7.375, -14.884], [-4.067, 2.917, -14.878], [-6.705, 6.744, -14.878], [-1.814, 7.287, -14.229], [1.258, 6.665, -14.23], [-8.485, 5.53, -14.203], [-4.919, 8.094, -14.194], [-11.618, 6.09, -14.163], [-8.046, 8.66, -14.143], [0.785, 3.572, -14.133], [-2.273, 4.176, -14.108], [-5.41, 4.806, -14.091], [-3.734, 6.445, -12.644], [-0.5, 5.524, -12.618], [2.398, 4.885, -12.594], [-1.057, 2.229, -12.586], [-9.917, 7.402, -12.541], [-6.706, 7.093, -12.498], [-8.01, 4.202, -12.126], [-7.324, 10.154, -12.046], [-1.903, 8.535, -11.982], [-3.732, 4.12, -11.905], [-1.874, 1.537, -10.171], [-9.99, 7.069, -10.08], [-6.12, 6.912, -10.065], [0.022, 5.878, -10.084], [-2.007, 7.238, -9.894], [-8.12, 5.507, -9.933], [-3.965, 5.719, -9.923], [-8.006, 11.349, -9.91], [-6.07, 8.431, -8.061], [-1.934, 2.841, -8.055], [-10.027, 8.518, -8.058], [0.035, 4.319, -8.124], [-1.991, 8.583, -7.911], [-8.019, 9.89, -7.995], [-3.958, 4.248, -7.98], [-8.08, 4.164, -7.95], [-8.019, 5.671, -6.015], [-6.015, 7.088, -6.015], [-4.01, 5.671, -6.015], [-2.005, 7.088, -6.015], [0.0, 0.0, -6.015], [-10.024, 7.088, -6.015], [0.0, 5.671, -6.015], [-2.005, 1.418, -6.015], [-6.015, 8.506, -4.01], [-8.019, 4.253, -4.01], [-6.015, 2.835, -4.01], [-4.01, 4.253, -4.01], [2.005, 2.835, -4.01], [-8.019, 9.924, -4.01], [-2.005, 2.835, -4.01], [0.0, 4.253, -4.01], [-8.019, 5.671, -2.005], [-6.015, 7.088, -2.005], [-4.01, 5.671, -2.005], [-2.005, 7.088, -2.005], [-12.029, 5.671, -2.005], [-10.024, 7.088, -2.005], [0.0, 5.671, -2.005], [-2.005, 1.418, -2.005], [-6.015, 8.506, 0.0], [-8.019, 4.253, 0.0], [-6.015, 2.835, 0.0], [-4.01, 4.253, 0.0], [2.005, 2.835, 0.0], [-8.019, 9.924, 0.0], [-2.005, 2.835, 0.0], [0.0, 4.253, 0.0], [-8.019, 5.671, 2.005], [-6.015, 7.088, 2.005], [-4.01, 5.671, 2.005], [-2.005, 7.088, 2.005], [0.0, 0.0, 2.005], [-10.024, 7.088, 2.005], [0.0, 5.671, 2.005], [-2.005, 1.418, 2.005], [-6.015, 8.506, 4.01], [-8.019, 4.253, 4.01], [-6.015, 2.835, 4.01], [-4.01, 4.253, 4.01], [-10.024, 8.506, 4.01], [-8.019, 9.924, 4.01], [-2.005, 2.835, 4.01], [0.0, 4.253, 4.01], [-8.019, 5.671, 6.015], [-6.015, 7.088, 6.015], [-4.01, 5.671, 6.015], [-2.005, 7.088, 6.015], [0.0, 0.0, 6.015], [-10.024, 7.088, 6.015], [0.0, 5.671, 6.015], [-2.005, 1.418, 6.015], [-0.071, 4.112, 7.9], [-4.028, 4.21, 7.979], [-7.948, 9.962, 8.065], [-9.982, 8.59, 7.919], [-7.99, 4.352, 8.113], [-2.026, 8.517, 8.046], [-5.93, 8.536, 8.043], [-2.097, 2.739, 8.057], [-0.15, 5.413, 9.888], [-11.976, 5.939, 9.907], [-3.997, 5.616, 9.927], [-8.042, 5.95, 10.055], [-1.986, 7.022, 10.018], [-10.039, 7.433, 10.004], [1.819, 6.867, 10.068], [-5.854, 7.187, 10.137], [-0.98, 4.089, 11.95], [-3.498, 4.428, 12.025], [1.489, 3.302, 12.082], [-1.815, 7.424, 12.459], [-8.251, 5.161, 12.468], [-4.857, 7.718, 12.465], [1.29, 6.821, 12.504], [-7.809, 8.449, 12.529], [-11.602, 6.012, 12.554], [-0.848, 2.306, 14.014], [2.684, 4.793, 14.026], [-4.007, 2.939, 14.052], [-6.196, 9.84, 14.05], [-3.539, 6.018, 14.072], [-0.454, 5.453, 14.075], [-9.757, 7.239, 14.074], [-3.152, 9.177, 14.092], [-6.729, 6.645, 14.118], [0.909, 3.537, 14.762], [1.35, 6.703, 14.779], [-5.358, 4.776, 14.788], [-1.773, 7.309, 14.789], [-4.892, 7.909, 14.802], [-2.208, 4.167, 14.806], [-7.995, 8.554, 14.805], [-11.588, 6.057, 14.845], [-8.451, 5.4, 14.889], [-9.57, 8.875, 15.723], [-0.65, 3.857, 15.745], [2.901, 6.372, 15.752], [-6.437, 8.249, 15.767], [-3.772, 4.473, 15.772], [-0.206, 7.013, 15.78], [-3.327, 7.614, 15.786], [-10.013, 5.724, 15.796], [-6.887, 5.074, 15.806], [0.68, 1.963, 16.462], [1.136, 5.114, 16.464], [-2.418, 2.58, 16.468], [-7.789, 10.131, 16.468], [-5.547, 3.2, 16.491], [-5.107, 6.359, 16.497], [-1.99, 5.753, 16.496], [-4.67, 9.494, 16.501], [-8.225, 7.006, 16.506], [-3.766, 4.47, 18.253], [-0.199, 6.991, 18.256], [-0.645, 3.848, 18.245], [-6.886, 5.096, 18.265], [-3.323, 7.621, 18.265], [-10.012, 5.731, 18.258], [-6.446, 8.249, 18.262], [2.914, 6.362, 18.25], [-9.564, 8.882, 18.248], [-5.106, 6.357, 18.953], [-5.548, 3.207, 18.95], [-1.985, 5.73, 18.95], [-8.23, 6.987, 18.955], [-4.664, 9.51, 18.956], [0.683, 1.952, 18.939], [-7.784, 10.14, 18.942], [-2.428, 2.581, 18.94], [1.133, 5.103, 18.94], [-5.326, 4.782, 19.974], [-1.76, 7.304, 19.974], [-2.206, 4.154, 19.965], [-8.452, 5.413, 19.974], [-4.885, 7.933, 19.978], [-11.57, 6.044, 19.967], [-8.008, 8.564, 19.971], [1.359, 6.675, 19.967], [0.908, 3.526, 19.963], [-3.545, 6.043, 20.664], [-3.987, 2.895, 20.662], [-0.424, 5.414, 20.66], [-6.667, 6.674, 20.666], [-3.1, 9.194, 20.667], [-9.79, 7.308, 20.661], [-6.225, 9.825, 20.665], [-0.872, 2.267, 20.657], [2.689, 4.784, 20.659], [-4.883, 7.935, 22.433], [-5.327, 4.784, 22.433], [-1.762, 7.305, 22.432], [-8.004, 8.565, 22.432], [-8.449, 5.414, 22.433], [0.909, 3.525, 22.431], [-11.568, 6.046, 22.431], [-2.207, 4.155, 22.431], [1.356, 6.676, 22.431], [-6.666, 6.673, 23.126], [-3.101, 9.194, 23.126], [-3.545, 6.044, 23.125], [-9.786, 7.304, 23.125], [-6.222, 9.824, 23.125], [-0.873, 2.264, 23.124], [2.69, 4.784, 23.124], [-3.99, 2.894, 23.125], [-0.426, 5.415, 23.125], [-5.104, 6.359, 24.147], [-5.548, 3.209, 24.148], [-1.984, 5.73, 24.147], [-8.225, 6.988, 24.147], [-4.66, 9.509, 24.147], [0.686, 1.949, 24.147], [-7.78, 10.139, 24.147], [-2.43, 2.58, 24.147], [1.133, 5.1, 24.147], [-6.444, 8.25, 24.839], [-6.887, 5.1, 24.839], [-3.321, 7.621, 24.839], [-9.562, 8.882, 24.839], [-10.008, 5.73, 24.839], [-0.648, 3.842, 24.839], [2.914, 6.362, 24.839], [-3.766, 4.472, 24.839], [-0.202, 6.992, 24.84], [-5.101, 6.357, 26.606], [-5.546, 3.208, 26.608], [-1.98, 5.732, 26.609], [-8.228, 6.985, 26.607], [-4.659, 9.507, 26.607], [0.688, 1.948, 26.611], [-7.782, 10.14, 26.609], [-2.428, 2.582, 26.61], [1.136, 5.101, 26.611], [-6.445, 8.244, 27.296], [-6.889, 5.096, 27.296], [-3.319, 7.616, 27.301], [-9.564, 8.877, 27.301], [-10.011, 5.725, 27.3], [-0.646, 3.841, 27.303], [2.914, 6.361, 27.306], [-3.764, 4.47, 27.298], [-0.2, 6.99, 27.304], [-6.667, 6.669, 28.317], [-3.097, 9.19, 28.32], [-3.54, 6.044, 28.327], [-9.788, 7.299, 28.328], [-6.224, 9.815, 28.314], [-0.871, 2.267, 28.325], [2.691, 4.786, 28.325], [-3.987, 2.896, 28.323], [-0.421, 5.417, 28.328], [-4.881, 7.929, 29.009], [-5.326, 4.785, 29.01], [-1.758, 7.304, 29.02], [-8.008, 8.559, 29.011], [-8.452, 5.406, 29.014], [0.914, 3.528, 29.019], [-11.567, 6.039, 29.022], [-2.204, 4.163, 29.016], [1.358, 6.683, 29.022]]}, "structure_relaxed_in_r2scan": {"lattice_angstrom": [[4.01, 5.671, 0.0], [-12.029, 5.671, 0.0], [-5.994, 2.929, 47.443]], "species": ["Mo", "Mo", "Mo", "Mo", "Mo", "Mo", "Mo", "Mo", "Mo", "B", "B", "B", "B", "B", "B", "B", "B", "B", "B", "B", "B", "B", "B", "B", "B", "B", "B", "Mo", "Mo", "Mo", "Mo", "Mo", "Mo", "Mo", "Mo", "Mo", "Ga", "As", "Ga", "Ga", "Ga", "Ga", "As", "As", "Ga", "As", "As", "As", "As", "Ga", "As", "Ga", "Ga", "Ga", "Ga", "Ga", "Ga", "As", "Ga", "As", "As", "As", "Ga", "As", "Ga", "As", "Ga", "As", "Ga", "As", "Ga", "As", "Ga", "As", "Ga", "As", "Ga", "As", "Ga", "As", "Ga", "As", "Ga", "As", "Ga", "As", "Ga", "As", "Ga", "As", "Ga", "As", "Ga", "As", "Ga", "As", "Ga", "As", "Ga", "As", "Ga", "As", "Ga", "As", "Ga", "As", "Ga", "As", "Ga", "As", "Ga", "As", "Ga", "As", "Ga", "As", "Ga", "As", "As", "As", "As", "Ga", "As", "Ga", "Ga", "Ga", "Ga", "Ga", "Ga", "Ga", "As", "As", "As", "As", "As", "As", "Ga", "Ga", "As", "Ga", "Ga", "As", "As", "Mo", "Mo", "Mo", "Mo", "Mo", "Mo", "Mo", "Mo", "Mo", "B", "B", "B", "B", "B", "B", "B", "B", "B", "B", "B", "B", "B", "B", "B", "B", "B", "B", "Mo", "Mo", "Mo", "Mo", "Mo", "Mo", "Mo", "Mo", "Mo", "Mo", "Mo", "Mo", "Mo", "Mo", "Mo", "Mo", "Mo", "Mo", "B", "B", "B", "B", "B", "B", "B", "B", "B", "B", "B", "B", "B", "B", "B", "B", "B", "B", "Mo", "Mo", "Mo", "Mo", "Mo", "Mo", "Mo", "Mo", "Mo", "Mo", "Mo", "Mo", "Mo", "Mo", "Mo", "Mo", "Mo", "Mo", "B", "B", "B", "B", "B", "B", "B", "B", "B", "B", "B", "B", "B", "B", "B", "B", "B", "B", "Mo", "Mo", "Mo", "Mo", "Mo", "Mo", "Mo", "Mo", "Mo", "Mo", "Mo", "Mo", "Mo", "Mo", "Mo", "Mo", "Mo", "Mo", "B", "B", "B", "B", "B", "B", "B", "B", "B", "B", "B", "B", "B", "B", "B", "B", "B", "B", "Mo", "Mo", "Mo", "Mo", "Mo", "Mo", "Mo", "Mo", "Mo"], "cartesian_positions_angstrom": [[-0.204, 7.034, -16.641], [-0.642, 3.859, -16.627], [-3.319, 7.674, -16.606], [2.941, 6.388, -16.603], [-6.87, 5.163, -16.605], [-9.99, 5.793, -16.583], [-6.426, 8.309, -16.575], [-9.56, 8.918, -16.565], [-3.749, 4.506, -16.583], [-1.983, 5.753, -15.908], [-4.633, 9.596, -15.877], [1.135, 5.124, -15.914], [-8.202, 7.059, -15.851], [-7.763, 10.192, -15.864], [0.695, 1.986, -15.849], [-5.533, 3.253, -15.874], [-2.425, 2.619, -15.857], [-5.098, 6.409, -15.85], [-0.45, 5.439, -14.992], [-3.055, 9.255, -14.903], [-3.542, 6.095, -14.934], [2.68, 4.823, -14.893], [-6.19, 9.903, -14.871], [-0.878, 2.273, -14.912], [-9.754, 7.331, -14.87], [-3.971, 2.92, -14.882], [-6.625, 6.736, -14.892], [-1.737, 7.33, -14.234], [1.33, 6.666, -14.247], [-8.358, 5.472, -14.18], [-4.853, 8.078, -14.177], [-11.538, 6.048, -14.157], [-7.984, 8.668, -14.128], [0.844, 3.564, -14.149], [-2.209, 4.187, -14.109], [-5.28, 4.789, -14.183], [-3.609, 6.387, -12.661], [-0.399, 5.534, -12.609], [2.401, 4.838, -12.493], [-1.08, 2.186, -12.53], [-9.902, 7.51, -12.49], [-6.614, 7.012, -12.518], [-8.213, 4.114, -12.008], [-7.291, 10.148, -12.027], [-2.03, 8.643, -11.981], [-3.721, 4.106, -11.88], [-1.859, 1.566, -10.127], [-10.0, 7.06, -10.043], [-6.158, 6.837, -10.065], [0.02, 5.911, -10.088], [-2.009, 7.269, -9.899], [-8.182, 5.453, -9.891], [-3.959, 5.724, -9.932], [-8.023, 11.331, -9.928], [-6.091, 8.391, -8.089], [-1.931, 2.867, -8.033], [-10.035, 8.517, -8.048], [0.042, 4.34, -8.118], [-1.986, 8.584, -7.913], [-8.019, 9.883, -7.992], [-3.956, 4.261, -7.98], [-8.1, 4.128, -7.908], [-8.019, 5.671, -6.015], [-6.015, 7.088, -6.015], [-4.01, 5.671, -6.015], [-2.005, 7.088, -6.015], [0.0, 0.0, -6.015], [-10.024, 7.088, -6.015], [0.0, 5.671, -6.015], [-2.005, 1.418, -6.015], [-6.015, 8.506, -4.01], [-8.019, 4.253, -4.01], [-6.015, 2.835, -4.01], [-4.01, 4.253, -4.01], [2.005, 2.835, -4.01], [-8.019, 9.924, -4.01], [-2.005, 2.835, -4.01], [0.0, 4.253, -4.01], [-8.019, 5.671, -2.005], [-6.015, 7.088, -2.005], [-4.01, 5.671, -2.005], [-2.005, 7.088, -2.005], [-12.029, 5.671, -2.005], [-10.024, 7.088, -2.005], [0.0, 5.671, -2.005], [-2.005, 1.418, -2.005], [-6.015, 8.506, 0.0], [-8.019, 4.253, 0.0], [-6.015, 2.835, 0.0], [-4.01, 4.253, 0.0], [2.005, 2.835, 0.0], [-8.019, 9.924, 0.0], [-2.005, 2.835, 0.0], [0.0, 4.253, 0.0], [-8.019, 5.671, 2.005], [-6.015, 7.088, 2.005], [-4.01, 5.671, 2.005], [-2.005, 7.088, 2.005], [0.0, 0.0, 2.005], [-10.024, 7.088, 2.005], [0.0, 5.671, 2.005], [-2.005, 1.418, 2.005], [-6.015, 8.506, 4.01], [-8.019, 4.253, 4.01], [-6.015, 2.835, 4.01], [-4.01, 4.253, 4.01], [-10.024, 8.506, 4.01], [-8.019, 9.924, 4.01], [-2.005, 2.835, 4.01], [0.0, 4.253, 4.01], [-8.019, 5.671, 6.015], [-6.015, 7.088, 6.015], [-4.01, 5.671, 6.015], [-2.005, 7.088, 6.015], [0.0, 0.0, 6.015], [-10.024, 7.088, 6.015], [0.0, 5.671, 6.015], [-2.005, 1.418, 6.015], [-0.058, 4.134, 7.918], [-4.005, 4.188, 7.951], [-7.955, 9.986, 8.087], [-9.966, 8.592, 7.934], [-8.057, 4.276, 8.041], [-2.045, 8.535, 8.023], [-6.003, 8.466, 8.061], [-2.066, 2.735, 8.068], [-0.174, 5.511, 9.869], [-11.976, 5.918, 10.021], [-3.977, 5.596, 9.894], [-8.104, 5.7, 10.06], [-2.02, 7.106, 10.012], [-9.98, 7.356, 9.982], [1.826, 6.901, 10.089], [-5.998, 6.962, 10.025], [-0.84, 4.257, 11.963], [-3.369, 4.528, 12.041], [1.725, 3.31, 11.946], [-1.835, 7.651, 12.465], [-8.381, 4.239, 12.017], [-4.931, 7.574, 12.23], [1.325, 6.951, 12.522], [-7.785, 8.477, 12.556], [-11.457, 6.14, 12.615], [-0.817, 2.459, 14.085], [2.685, 4.92, 14.074], [-3.967, 3.081, 14.089], [-6.121, 10.005, 14.071], [-3.511, 6.174, 14.078], [-0.392, 5.576, 14.139], [-9.754, 7.446, 14.176], [-3.086, 9.391, 14.18], [-6.649, 6.821, 14.186], [0.94, 3.682, 14.803], [1.381, 6.86, 14.84], [-5.322, 4.951, 14.816], [-1.733, 7.459, 14.842], [-4.819, 8.068, 14.85], [-2.179, 4.325, 14.826], [-7.945, 8.716, 14.845], [-11.542, 6.189, 14.885], [-8.405, 5.596, 14.852], [-9.525, 9.037, 15.79], [-0.617, 3.997, 15.802], [2.938, 6.515, 15.787], [-6.392, 8.403, 15.78], [-3.74, 4.635, 15.793], [-0.175, 7.156, 15.815], [-3.278, 7.785, 15.803], [-9.972, 5.875, 15.836], [-6.849, 5.246, 15.864], [0.714, 2.102, 16.532], [1.175, 5.255, 16.51], [-2.399, 2.744, 16.519], [-7.754, 10.29, 16.54], [-5.484, 3.357, 16.543], [-5.05, 6.496, 16.538], [-1.956, 5.894, 16.536], [-4.657, 9.673, 16.54], [-8.179, 7.15, 16.564], [-3.731, 4.611, 18.296], [-0.166, 7.141, 18.295], [-0.613, 3.997, 18.288], [-6.848, 5.232, 18.306], [-3.282, 7.785, 18.296], [-9.977, 5.881, 18.298], [-6.406, 8.405, 18.292], [2.945, 6.511, 18.285], [-9.535, 9.039, 18.296], [-5.067, 6.506, 18.99], [-5.512, 3.354, 19.0], [-1.951, 5.881, 18.99], [-8.191, 7.138, 18.996], [-4.627, 9.663, 18.996], [0.716, 2.101, 18.99], [-7.747, 10.29, 18.994], [-2.392, 2.728, 18.988], [1.168, 5.249, 18.989], [-5.29, 4.936, 20.02], [-1.728, 7.45, 20.019], [-2.171, 4.299, 20.016], [-8.415, 5.562, 20.021], [-4.846, 8.082, 20.015], [-11.537, 6.197, 20.016], [-7.968, 8.714, 20.018], [1.392, 6.82, 20.017], [0.939, 3.674, 20.012], [-3.508, 6.191, 20.705], [-3.954, 3.044, 20.706], [-0.397, 5.563, 20.703], [-6.629, 6.827, 20.702], [-3.062, 9.342, 20.708], [-9.753, 7.454, 20.703], [-6.188, 9.973, 20.705], [-0.841, 2.411, 20.704], [2.727, 4.93, 20.703], [-4.847, 8.078, 22.491], [-5.295, 4.929, 22.491], [-1.728, 7.45, 22.494], [-7.968, 8.71, 22.491], [-8.415, 5.556, 22.491], [0.942, 3.67, 22.49], [-11.533, 6.189, 22.489], [-2.176, 4.3, 22.49], [1.387, 6.822, 22.492], [-6.632, 6.818, 23.175], [-3.067, 9.337, 23.178], [-3.512, 6.188, 23.178], [-9.75, 7.448, 23.176], [-6.186, 9.968, 23.176], [-0.84, 2.409, 23.176], [2.723, 4.929, 23.175], [-3.957, 3.039, 23.176], [-0.392, 5.559, 23.177], [-5.07, 6.503, 24.202], [-5.516, 3.353, 24.203], [-1.953, 5.874, 24.203], [-8.192, 7.132, 24.199], [-4.627, 9.652, 24.201], [0.718, 2.094, 24.201], [-7.747, 10.283, 24.2], [-2.398, 2.725, 24.203], [1.165, 5.243, 24.203], [-6.409, 8.39, 24.884], [-6.853, 5.241, 24.886], [-3.29, 7.763, 24.889], [-9.53, 9.023, 24.884], [-9.973, 5.872, 24.884], [-0.618, 3.984, 24.887], [2.946, 6.505, 24.887], [-3.732, 4.609, 24.888], [-0.167, 7.134, 24.89], [-5.073, 6.499, 26.674], [-5.516, 3.348, 26.676], [-1.949, 5.874, 26.679], [-8.191, 7.128, 26.668], [-4.623, 9.646, 26.67], [0.715, 2.091, 26.673], [-7.747, 10.278, 26.672], [-2.4, 2.722, 26.674], [1.161, 5.248, 26.677], [-6.41, 8.387, 27.349], [-6.852, 5.234, 27.356], [-3.287, 7.757, 27.362], [-9.531, 9.021, 27.36], [-9.975, 5.872, 27.352], [-0.617, 3.986, 27.364], [2.945, 6.501, 27.362], [-3.733, 4.611, 27.366], [-0.17, 7.135, 27.372], [-6.634, 6.813, 28.374], [-3.065, 9.331, 28.388], [-3.511, 6.187, 28.394], [-9.752, 7.441, 28.382], [-6.189, 9.959, 28.369], [-0.841, 2.411, 28.38], [2.72, 4.929, 28.383], [-3.958, 3.039, 28.391], [-0.392, 5.561, 28.399], [-4.849, 8.068, 29.071], [-5.295, 4.929, 29.086], [-1.733, 7.447, 29.09], [-7.972, 8.694, 29.075], [-8.417, 5.55, 29.078], [0.942, 3.663, 29.084], [-11.536, 6.191, 29.079], [-2.172, 4.297, 29.09], [1.389, 6.834, 29.092]]}}], "notes_on_the_results": {"notes": ["the search could add or remove atoms at the chemical potentials given, as if from a reservoir, and the interface energy includes what that gained; had the two crystals been their only source, with pure elements left over, the same cells would give 1.93 J/m², or less if those elements reacted in turn", "the calculated gap is 0.2 to 0.4 eV narrower than the measured one"]}, "run_times": ["structure search with the learned potential PET-MAD, 3 runs (278 to 287 atoms): 1,111 to 2,365 s each on 16 vCPUs (AMD EPYC, Intel Xeon).", "r²SCAN relaxation in our DFT code, 3 runs (278 to 287 atoms): 526 to 2,267 s each on 60 vCPUs (AMD EPYC, Intel Xeon).", "r²SCAN single point in our DFT code (286 atoms): 2,698 s on 60 vCPUs (Intel Xeon).", "r²SCAN single point in our DFT code, 2 runs (278 to 287 atoms): 438 to 730 s each on 60 vCPUs (AMD EPYC, Intel Xeon)."]}